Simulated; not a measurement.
{"formula": "Sr2AlRuO6", "space_group": "R-3m", "property": "effective masses", "method": {"name": "r²SCAN without spin–orbit coupling or phonons, as the bare bands' conductivity masses, averaged over each edge's carriers at 300 K", "program": "The DFT code and BoltzTraP2 26.3.1", "known_error": "We have no test on magnets or on bands as narrow as its holes', whose masses depend strongly on the functional, and whose real carriers often hop as small polarons."}, "notes": ["A carrier's mass is the harmonic mean over directions.", "The distance to the next band is the least at one k-point, among the states within 0.1 eV of the edge.", "The moments are held in their order, which a real crystal may have lost at 300 K. Another order, even of nearly the same energy, can halve or double a heavy mass.", "Coordinates of k are in the reciprocal axes of the conventional cell.", "The remaining notes are on the crystal's structure and ground state.", "r²SCAN can choose the wrong magnetic order, or give one to a crystal that really has none."], "caution": "Some of these results are doubtful; see the notes after them.", "structure": {"cell": {"a": 5.51, "c": 27.475}, "sites": [["Sr", "6c", 0, 0, 0.1303], ["Sr", "6c", 0, 0, 0.2835], ["Al", "3a", 0, 0, 0], ["Al", "3b", 0, 0, 0.5], ["Ru", "6c", 0, 0, 0.4085], ["O", "18h", 0.1552, 0.8448, 0.4568], ["O", "18h", 0.1627, 0.8373, 0.039]], "relaxed_in": "r²SCAN", "starting_structure": "a calculated one from the Alexandria database"}, "values": {"electron_mass_mₑ": 2.5, "electron_masses_by_direction_mₑ": {"in the ab plane": 1.7, "along c": 20}, "electron_density_of_states_mass_mₑ": 4.0, "effective_density_of_conduction_states_at_300_K_per_cm3": 2e+20, "conduction_bottom_at": "zone-boundary point k = (0, 0, 1.5)", "distance_to_the_next_conduction_band_of_its_spin_eV": 0.1, "hole_mass_mₑ": 4.4, "hole_masses_by_direction_mₑ": {"in the ab plane": 3.5, "along c": 8.3}, "hole_density_of_states_mass_mₑ": 7.1, "effective_density_of_valence_states_at_300_K_per_cm3": 4.8e+20, "valence_top_at": "zone-boundary point k = (0.5, 0, 0.5)", "distance_to_the_next_valence_band_of_its_spin_eV": 0.02}, "ground_state": {"method": "r²SCAN", "program": "dft", "energy_above_hull_meV_per_atom": 55, "magnetic_order": "antiferromagnetic"}, "notes_on_the_results": {"notes": ["The gap of these bands, 1.20 eV, is well under HSE06's, 2.51, so their edges may be other states than the real ones, or have other shapes.", "The remaining notes are on the crystal's structure and ground state.", "The crystal lies 55 meV per atom above another structure of this formula, one from Alexandria in space group Fm-3m.", "Without a U, the gap in r²SCAN of a compound with moments on an open d shell can be several times too narrow.", "The ground state leaves out spin–orbit coupling, which is strong on Ru, and can change or remove the moments, and with them the order and any gap."]}, "run_times": {"this_property": ["r²SCAN single point with band energies, 5 runs (20 atoms, 196 k-points, spin-polarised): from 24 s (bands at 35 k-points) to 95 s (bands at 320 k-points) on 16 vCPUs (AMD EPYC), summing to 5.3 min.", "BoltzTraP2, band interpolation and Boltzmann transport (20 atoms, 12 bands, 473 irreducible k-points): 7 s on 4 vCPUs (Intel Xeon).", "Together these used 86 vCPU-minutes."]}}